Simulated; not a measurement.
{"formula": "LaSn", "space_group": "Cmmm", "property": "optical response and colour of a metal", "method": {"name": "r²SCAN", "program": "dft", "known_error": "In our tests on 21 metals, its reflectance near 633 nm missed the measured one by 4 percentage points in the median, but by 19 to 28 in copper, TiN and AuAl₂, and in an earlier test by 38 in VN."}, "notes": ["The spectrum is that of independent particles, without local fields or spin–orbit coupling. The free electrons' damping isn't calculated, but taken as 0.1 eV. The transitions between bands are smeared by 0.1 eV, and their lifetimes, which would smooth peaks and dips, are left out.", "A reflectance is a flat surface's at normal incidence, and the colour is that of its mirror reflection in daylight. They and ε are means over polarisations. The film is free-standing and has that mean ε, and the sunlight is AM1.5G. The sphere is far smaller than the wavelength, and a value for a range is a mean over photon energy.", "These are the figures of the magnetic order that is given, and can change much with that order. The plasma energy and colour can be far off if the moments are false. r²SCAN misplaces the f levels of La, so the transitions from or to them are unreliable.", "The lowest plasmon is taken as the first energy at which ε₁ rises through zero with an ε₂ under 2, or under 5 if that zero is sharp. The strongest peak of energy loss can lie far higher. Over 8 eV ε₁ often grazes zero, so the plasmon can be many eV wide, and another zero could have counted. Its energy hasn't been tested against measurement."], "caution": "The crystal's structure or ground state is in some doubt; see the notes after the results.", "values": {"unscreened_plasma_energy_of_free_electrons_eV": 3.4, "least_unscreened_plasma_energy_over_polarisations_eV": 3.11, "polarisation_of_plasmon_and_onset": "along a", "lowest_plasmon_eV": 12.57, "interband_onset_eV": null, "reflectance_percent": {"450 nm": 55, "550 nm": 56, "633 nm": 58, "650 nm": 58}, "permittivity_at_633_nm": {"ε1": -1.2, "ε2": 25}, "interband_ε2": {"0.5 eV": 39, "0.75 eV": 40, "1 eV": 30, "1.25 eV": 28, "1.5 eV": 28, "2 eV": 24, "3 eV": 14, "5 eV": 7.5}, "plasmonic_quality_−ε1/ε2_at_633_nm": 0.05, "colour_CIELAB": {"L*": 80, "a*": 3, "b*": 2, "C*": 3}, "sunlight_absorbed_by_an_opaque_piece_percent": 43, "daylight_through_a_10_nm_film_percent": 23, "width_of_hyperbolic_range_eV": 0.0, "absorption_of_a_small_sphere_in_water_um2_per_um3": {"400 to 700 nm": 14, "700 to 1350 nm": 4.2}, "mean_interband_ε2_from_800_to_2500_nm": 32}, "structure": {"cell": {"a": 7.378, "b": 9.182, "c": 3.544}, "sites": [["La", "4i", 0, 0.2233, 0], ["Sn", "4h", 0.2885, 0, 0.5]], "relaxed_in": "r²SCAN", "starting_structure": "a calculated one from the Alexandria database"}, "ground_state": {"method": "r²SCAN", "program": "dft", "energy_above_hull_meV_per_atom": 91, "magnetic_order": "antiferromagnetic"}, "notes_on_the_results": {"notes": ["The free electrons' plasma energy is 3.40 eV (3.5 along a, 3.1 along b and 3.5 along c). The plasmon is given for light polarised along a, where the crystal conducts best. That polarisation's ε₁ first rises through zero at 0.55 eV, but with an ε₂ of 32 that is too damped to count as a plasmon. The lowest zero that is sharp, or has little loss, is the plasmon at 12.57 eV.", "For light polarised along a, the ε₂ of the transitions between bands is already over 1 at 0.3 eV, the lowest energy that is looked at, so no onset is given. A clear window, in which it stays under 1 just above the plasmon, is looked for only where the plasmon lies under 5 eV.", "At 633 nm, by axis, ε is −0.47 + 25i along a, 4.2 + 25i along b and −7.5 + 24i along c. Depending on the polarisation, it reflects 58% along a, 55% along b and 63% along c, a contrast of 8 points.", "The absorption of a small sphere of it in water has no strong, clear peak between 0.5 and 5 eV, but rises to 69 μm² per μm³ by 5 eV. The sphere's plasmon needs ε₁ near −3.5 and a small ε₂.", "From 0.56 eV to 2.67 eV, ε₁ is negative for one polarisation and positive for another. But to count as hyperbolic it has to be larger in size than ε₂ in both, and no such range is 0.05 eV wide. Within that stretch it comes nearest at 1.48 eV, where ε is 9.3 + 27i along a, 16 + 24i along b and −10 + 33i along c.", "The remaining notes are on the crystal's structure and ground state.", "The crystal lies 91 meV per atom above another structure of this formula, in space group Cmcm.", "Only some starts reach its moments, and DFT often gives such a metal moments that the real one lacks, so this one's may not be real."]}, "run_times": {"this_property": ["r²SCAN single point with independent-particle optics (4 atoms, 1,782 k-points, 891-point k-mesh for the optics, 83 bands, k·p interpolation between the k-points, spin-polarised): 92 s on 16 vCPUs (Intel Xeon)."]}}